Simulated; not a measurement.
{"formula": "RbNa2(CO3)2", "space_group": "C2/m", "property": "magnetic ground state among collinear orders", "method": {"name": "r²SCAN", "program": "dft", "known_error": "On oxides and halides that come out as metals without a U in our tests, it told rightly whether a magnet has a net moment or is an antiferromagnet in 25 of 44, and gave moments to 32 of 38 that have no magnetic order. Its competing phases and elements may have used any of our builds. Put on one zero, their energies agreed within 0.13 meV per atom in nine of ten, but about one magnetic run in fifty ended in another state."}, "notes": ["The moments are spins alone, and a site's is that within a sphere whose radius is about 0.4 of its atom's shortest bond.", "A label such as O1 counts that element's sites, in the structure's order.", "r²SCAN can give a metal moments that are too large, or that the real one lacks, and can choose the wrong order."], "caution": "Some of these results are doubtful; see the notes after them.", "values": {"magnetic_order": "ferromagnetic", "kind_of_order_is_decided_in_this_method": false, "net_moment_μB_per_formula_unit": 1.0, "magnetisation_T": 0.072, "site_moments_μB": {"O1": 0.11, "O2": 0.11}, "spin_polarisation_at_fermi_level_percent": -100, "whole_band_gap_of_the_insulating_spin_eV": 5.48, "list_of_orders": [{"order": "parallel spins", "energy_meV_per_magnetic_atom": 0}, {"order": "no moments", "energy_meV_per_magnetic_atom": 26}]}, "structure": {"cell": {"a": 10.399, "b": 5.823, "c": 5.948, "beta": 115.74}, "sites": [["Rb", "2a", 0, 0, 0], ["Na", "4i", 0.3191, 0, 0.6969], ["C", "4i", 0.3516, 0, 0.2565], ["O", "4i", 0.4321, 0, 0.1449], ["O", "8j", 0.1897, 0.3111, 0.6869]], "relaxed_in": "r²SCAN", "starting_structure": "a calculated one from the Alexandria database"}, "ground_state": {"method": "r²SCAN", "program": "dft", "energy_above_hull_meV_per_atom": 69}, "notes_on_the_results": {"notes": ["A rougher run with slight opposed spins ended close enough in energy to parallel spins that those may not be the lowest, so the kind of order isn't decided.", "By their coarse meshes of k-points, the list's energies can be several meV off.", "The polarisation is averaged over about 0.1 eV, and is negative since it favours the minority spin.", "This is the lowest state found from seven collinear starts. The list's distances and energies, per O, are from rougher runs with fewer k-points, on the structure relaxed from parallel spins. With the full k-points, and relaxed only where that promised a gain, the best other state lies 26 meV per O higher. One rougher run, whose opposed spins are slight within the atomic spheres, ended 7.7 meV per O above parallel spins, and isn't counted among the other states. So parallel spins may lead by less or not at all.", "The ground state's Fermi level lies about 0.2 eV above a gap of about 0.4 eV, with 1 electron between them for every 11 atoms, and about 0.2 eV below a gap of about 4.6 eV, with 1 hole between them for every 11 atoms. It is a half-metal, with its gap in the majority spin. The crystal's carriers and moments are those of holes in its anions' p bands. A functional without exact exchange spreads such holes too far, and so can a hybrid on the same symmetric structure. A real crystal would probably trap them, on single anions or in bonds between two, and not be a magnetic metal."]}}